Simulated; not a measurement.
{"conductor": "Ru (hcp)", "grain_boundary": "asymmetric 64° boundary (8 -9 1 12)/(3 2 -5 -18)", "guest": "C", "series": ["One C atom in each repeat of the asymmetric 64° boundary (8 -9 1 12)/(3 2 -5 -18) of Ru (hcp)"], "method_of_the_energies": "Plane-wave PAW DFT in our DFT code, at 0 K, without vibrations or spin–orbit coupling. The periodic cell has 288 atoms, and two boundaries about 16 Å apart, which an inversion makes alike. r²SCAN relaxed its atoms (to 0.015 eV/Å, on a coarser mesh, and without the program's test for saddles) and its third vector. The energies are single points on a mesh of 16 k-points in the whole zone, in a single layer along the normal, with a Gaussian smearing of 0.15 eV extrapolated to none, and with the search for lower electronic states on. Those in PBEsol and RPBE are on r²SCAN's structures, scaled evenly to each method's own bulk volume. The plane waves fade out smoothly around 540 eV in r²SCAN, 510 eV in PBEsol and 510 eV in RPBE. The segregation energy is the cost of moving the guest to the boundary from the perfect crystal, so a negative one favours the boundary. In the perfect crystal the guest has the lowest of 3 forms that r²SCAN relaxed, in holes that a learned potential proposed or in an atom's place. That cell is fixed, and has 144 sites and 66 k-points. Any of the host's atoms that are gained or lost count at the bulk's energy. The clean boundary has the same cutoffs and k-points.", "method_of_the_resistance": "Landauer transmission at zero bias between two semi-infinite perfect crystals, from plane-wave PAW DFT in our DFT code, in r²SCAN, PBEsol and LAK (the meta-GGA of Lebeda, Aschebrock and Kümmel), all on one structure. The junction's potential comes from a slab of 420 atoms, with about 15 Å or more of each crystal, k-points that span 38 Å or more, a Gaussian smearing of 0.1 eV and no search for lower electronic states. Each crystal's potential comes from a bulk run of its own. The plane waves fade out smoothly around 540 eV in r²SCAN, 510 eV in PBEsol and 570 eV in LAK. The conductance per area, G, is averaged over the electrons' energies at 300 K, with the atoms at rest, and is summed over 42 inequivalent k-points in r²SCAN, on a fixed mesh of 10×8. With G₁ and G₂ the perfect crystals' ballistic conductances, the specific resistance is 1/G − (1/G₁ + 1/G₂)/2, a formula that takes the arriving electrons' directions to be randomised. 1 fΩ m² is 10⁻¹⁵ Ω m². The junction is one boundary of the periodic cell, cut midway to the next on each side, and not relaxed again. The program's second, refined self-consistent run was left out.", "structure_found_by": "The clean boundary is the lowest that r²SCAN relaxed after a search on learned potentials. The learned potential PET-MAD relaxed one C atom in each of 186 of the boundary's holes, which gave 106 unlike sites that lie within 4 Å of its plane and beside a disturbed atom. This series takes that potential's three lowest, and others spread evenly over its ranks. This one was number 55 from the lowest, and r²SCAN relaxed it, with no annealing. The guests repeat with the cell.", "tests": "For three lone O and C atoms at such boundaries in Ru and Cu, finer meshes at the boundary changed the segregation energy by at most 0.025 eV (2.5%). A finer sum over k-points, with 15 Å of each crystal in place of 11, changed the added resistance by at most 3% of itself. Thicker grains weren't tested with a guest. Without one, grains about 1.7 times as thick changed the resistance by 7% in MoSi2, by 4% in Cu and by under 2% in seven other conductors. On 15 ordered grain boundaries in 11 conductors, 25 Å of each crystal in the slab changed the resistance by at most 0.5%. As a second code, SIESTA with TBtrans repeated 21 of our smaller general boundaries and faults in PBEsol, on the same structures and by the same formula. Of those, 9 had guests, and all were drawn at random. Our DFT code's whole resistance differed from SIESTA's by a median 0.9%, and by at most 19%.", "lab_check": "We found no usable measurement of what a known amount of an impurity adds to a boundary's resistance. On elemental metals' clean boundaries this method missed its lab check, as in earlier studies, since real polycrystals resisted up to several times as much. These energies haven't been compared with measurements.", "geometry": {"chosen": "At random, from the boundaries with unlike planes on the two sides that fit a small periodic cell, are turned by over 15° and lie over 10° from a symmetric one. It stands for a general boundary, but isn't a draw from a real film's.", "lower grain": {"plane": "(8 -9 1 12)", "along_x": "[-2 -5 7 -3]"}, "upper grain": {"plane": "(3 2 -5 -18)", "along_x": "[-5 -2 7 -3]"}, "disorientation_deg": 64, "that_smallest_equivalent_rotation's_axis_from_the_boundary's_normal_deg": 71, "largest_strain_of_either_grain_in_the_plane_percent": 0.09, "r²SCAN_lattice_constants_A": [2.704, 2.704, 4.262]}, "guests_per_nm2": 0.8, "segregation_energy_eV": {"r²SCAN": -0.75, "PBEsol": -0.68, "RPBE": -0.65}, "resistance": {"r²SCAN": {"specific_resistance_fOhm_m2": 0.712, "conductance_per_fOhm_m2": 0.7748, "perfect_crystal's_ballistic_conductance_per_fOhm_m2": {"lower grain": 1.69, "upper grain": 1.76}, "percent_of_channels_reflected": {"lower grain": 54.2, "upper grain": 56.0}, "percent_that_must_reflect_for_want_of_a_channel_at_the_same_wavevector_of_this_cell": {"lower grain": 2.0, "upper grain": 6.0}, "change_in_the_resistance_on_every_other_k_point_percent": 0.2}, "PBEsol": {"specific_resistance_fOhm_m2": 0.711, "conductance_per_fOhm_m2": 0.7734, "perfect_crystal's_ballistic_conductance_per_fOhm_m2": {"lower grain": 1.68, "upper grain": 1.75}, "percent_of_channels_reflected": {"lower grain": 54.0, "upper grain": 55.9}, "percent_that_must_reflect_for_want_of_a_channel_at_the_same_wavevector_of_this_cell": {"lower grain": 2.0, "upper grain": 6.0}, "change_in_the_resistance_on_every_other_k_point_percent": 0.3}, "LAK": {"specific_resistance_fOhm_m2": 0.72, "conductance_per_fOhm_m2": 0.771, "perfect_crystal's_ballistic_conductance_per_fOhm_m2": {"lower grain": 1.7, "upper grain": 1.77}, "percent_of_channels_reflected": {"lower grain": 54.6, "upper grain": 56.4}, "percent_that_must_reflect_for_want_of_a_channel_at_the_same_wavevector_of_this_cell": {"lower grain": 2.0, "upper grain": 6.0}, "change_in_the_resistance_on_every_other_k_point_percent": 0.0}}, "its_range_across_methods_as_percent_of_their_mean": 1.3, "resistivity_that_one_such_boundary_across_a_line_every_10_nm_would_add_uOhm_cm": {"r²SCAN": 7.12, "PBEsol": 7.11, "LAK": 7.2}, "the_clean_boundary": {"r²SCAN_energy_J_m2": 2.11, "specific_resistance_fOhm_m2": {"r²SCAN": 0.692, "PBEsol": 0.692, "LAK": 0.699}}, "added_resistance": {"fOhm_m2": {"r²SCAN": 0.02, "PBEsol": 0.019, "LAK": 0.021}, "as_percent_of_the_clean": {"r²SCAN": 2.8, "PBEsol": 2.8, "LAK": 3.0}, "agreement": "Every method has the resistance rise.", "fOhm_m2_on_every_other_k_point": {"r²SCAN": 0.02, "PBEsol": 0.019, "LAK": 0.021}}, "the_boundary": {"about": "In r²SCAN, against the perfect crystal with as many atoms. An atom is disturbed if its dozen or so nearest neighbours lie, as a root mean square, over 0.26 Å from their places on either side. Those counts, the distances and the holes are of the host's atoms alone. A guest's neighbours reach to 1.25 times its shortest bond to another element, allowing for the atoms' sizes.", "guests": [{"height_over_the_boundary's_plane_A": 1.0, "neighbours_A": [["Ru", 1.91], ["Ru", 1.95], ["Ru", 1.96], ["Ru", 2.12], ["Ru", 2.12]], "Voronoi_volume_A3": 10.4, "Bader_charge_e": -0.78}], "the_guest_in_the_bulk": {"sort": "an added atom", "neighbours_A": [["Ru", 2.0], ["Ru", 2.0], ["Ru", 2.0], ["Ru", 2.0], ["Ru", 2.0], ["Ru", 2.0]], "Voronoi_volume_A3": 8.0, "Bader_charge_e": -0.9}, "farthest_that_a_host_atom_moved_A": 0.27, "with_the_guests": {"repeat's_area_A2": 124.5, "excess_volume_A3_per_A2": 0.35, "disturbed_atoms_per_nm2": 33.7, "thickness_of_their_layer_A": 5.4, "change_in_pairs_within_3.24_A_per_nm2": {"Ru–Ru": -16.1}, "shortest_distances_A": {"Ru–Ru": {"here": 2.32, "in_the_bulk": 2.64}}, "roomiest_hole's_distance_to_its_atoms_A": {"here": 2.24, "in_the_bulk": 1.89}}, "clean": {"repeat's_area_A2": 124.5, "excess_volume_A3_per_A2": 0.28, "disturbed_atoms_per_nm2": 32.9, "thickness_of_their_layer_A": 5.3, "change_in_pairs_within_3.24_A_per_nm2": {"Ru–Ru": -15.3}, "shortest_distances_A": {"Ru–Ru": {"here": 2.32, "in_the_bulk": 2.64}}, "roomiest_hole's_distance_to_its_atoms_A": {"here": 2.22, "in_the_bulk": 1.89}}}, "structure": {"repeat_in_the_plane_A": [[10.6408, 0.0, 0.0], [1.3638, 11.6981, 0.0]], "lower_crystal": {"fills_the_heights_below_A": 0.0, "vectors_A": [[-10.6408, 0.0, 0.0], [-1.3638, -11.6981, 0.0], [2.4041, -1.2175, 0.2169]], "atoms_A": [["Ru", 1.792, 7.584, -2.567], ["Ru", 1.282, 7.027, -0.036]]}, "atoms_between_A": [["Ru", 10.718, 4.661, 0.046], ["Ru", 3.683, 5.822, 0.182], ["Ru", 2.488, 3.444, 0.236], ["Ru", 6.096, 4.583, 0.384], ["Ru", 4.889, 2.223, 0.474], ["Ru", 8.491, 3.367, 0.631], ["Ru", 7.293, 1.02, 0.702], ["Ru", 10.873, 2.142, 0.833], ["Ru", 11.05, 11.502, 0.89], ["Ru", 2.668, 0.931, 1.068], ["Ru", 2.846, 10.296, 1.145], ["Ru", 6.418, 11.422, 1.275], ["Ru", 5.23, 9.066, 1.336], ["Ru", 8.837, 10.214, 1.466], ["Ru", 7.62, 7.861, 1.575], ["Ru", 11.244, 9.019, 1.674], ["Ru", 10.043, 6.627, 1.747], ["Ru", 3.014, 7.769, 1.886], ["Ru", 1.804, 5.416, 1.985], ["Ru", 4.216, 4.186, 2.123], ["Ru", 5.395, 6.552, 2.142], ["Ru", 7.785, 5.328, 2.337], ["Ru", 6.603, 2.961, 2.449], ["Ru", 10.221, 4.095, 2.574], ["Ru", 9.015, 1.74, 2.671], ["Ru", 1.957, 2.903, 2.768], ["Ru", 0.76, 0.552, 2.841], ["Ru", 4.421, 1.663, 3.049], ["Ru", 4.562, 11.03, 3.134], ["Ru", 6.954, 9.811, 3.309], ["Ru", 6.772, 0.471, 3.327], ["Ru", 10.544, 10.899, 3.431], ["Ru", 9.352, 8.584, 3.46], ["Ru", 1.14, 7.403, 3.605], ["Ru", 2.334, 9.733, 3.753], ["Ru", 4.707, 8.515, 3.872], ["Ru", 3.492, 6.201, 3.975], ["Ru", 7.149, 7.239, 4.124], ["Ru", 5.946, 4.916, 4.178], ["Ru", 9.525, 6.109, 4.208], ["Ru", 8.32, 3.724, 4.34], ["Ru", 3.656, 3.737, 4.522], ["Ru", 1.335, 4.828, 4.561], ["Ru", 2.465, 1.248, 4.703], ["Ru", 10.737, 2.557, 4.706], ["Ru", 6.124, 2.411, 5.046], ["Ru", 8.54, 1.082, 5.171], ["Ru", 4.846, 0.13, 5.255], ["Ru", 8.663, 10.505, 5.301], ["Ru", 0.251, 0.059, 5.37], ["Ru", 11.064, 9.404, 5.514], ["Ru", 6.378, 9.221, 5.71], ["Ru", 4.001, 10.428, 5.746], ["Ru", 2.92, 8.08, 5.811], ["Ru", 5.233, 6.873, 5.842], ["Ru", 8.928, 7.941, 5.93], ["Ru", 11.322, 6.921, 5.977], ["Ru", 9.988, 4.628, 6.172], ["Ru", 7.323, 5.275, 6.361], ["Ru", 3.885, 2.599, 6.535], ["Ru", 3.073, 5.419, 6.597], ["Ru", 8.35, 2.839, 6.807], ["Ru", 1.403, 3.347, 7.073], ["Ru", 2.094, 0.805, 7.118], ["Ru", 6.726, 0.54, 7.165], ["Ru", 1.818, 10.4, 7.552], ["Ru", 6.956, 7.591, 7.604], ["Ru", 6.067, 3.15, 7.672], ["C", 8.946, 8.287, 7.853], ["Ru", 10.355, 1.246, 7.869], ["Ru", 6.343, 10.328, 7.883], ["Ru", 4.418, 8.291, 7.989], ["Ru", 10.894, 8.385, 8.017], ["Ru", 0.824, 5.762, 8.055], ["Ru", 5.365, 5.691, 8.153], ["Ru", 4.423, 1.048, 8.377], ["Ru", 10.013, 11.027, 8.58], ["Ru", 9.753, 3.905, 8.591], ["Ru", 3.589, 3.723, 8.753], ["Ru", 9.019, 6.403, 8.812], ["Ru", 4.006, 10.74, 8.922], ["Ru", 7.913, 1.902, 9.123], ["Ru", 3.044, 6.293, 9.154], ["Ru", 8.204, 9.109, 9.411], ["Ru", 1.89, 1.735, 9.416], ["Ru", 7.299, 4.525, 9.5], ["Ru", 2.315, 8.809, 9.618], ["Ru", 7.637, 11.619, 9.728], ["Ru", 1.301, 4.19, 9.938], ["Ru", 1.556, 11.407, 9.968], ["Ru", 6.53, 7.064, 10.048], ["Ru", 5.517, 2.537, 10.184], ["Ru", 11.188, 6.863, 10.302], ["Ru", 5.877, 9.632, 10.388], ["Ru", 10.175, 2.24, 10.493], ["Ru", 4.832, 5.092, 10.629], ["Ru", 10.53, 9.417, 10.654], ["Ru", 3.797, 0.529, 10.825], ["Ru", 9.471, 4.878, 10.928], ["Ru", 4.185, 7.692, 11.028], ["Ru", 8.456, 0.266, 11.089], ["Ru", 3.156, 3.09, 11.287], ["Ru", 8.793, 7.426, 11.335], ["Ru", 3.454, 10.255, 11.457], ["Ru", 7.75, 2.883, 11.549], ["Ru", 2.444, 5.698, 11.699], ["Ru", 8.091, 10.04, 11.836], ["Ru", 1.414, 1.108, 11.924], ["Ru", 7.073, 5.437, 11.994], ["Ru", 1.745, 8.273, 12.122], ["Ru", 6.047, 0.898, 12.193], ["Ru", 0.71, 3.696, 12.381], ["Ru", 6.375, 8.041, 12.442], ["Ru", 11.706, 10.836, 12.552], ["Ru", 5.361, 3.472, 12.654], ["Ru", 10.672, 6.279, 12.796], ["Ru", 5.688, 10.604, 12.84], ["Ru", 9.639, 1.711, 12.998], ["Ru", 4.662, 6.059, 13.074], ["Ru", 9.982, 8.859, 13.199], ["Ru", 3.641, 1.479, 13.304], ["Ru", 8.96, 4.29, 13.447], ["Ru", 3.981, 8.623, 13.506], ["Ru", 9.299, 11.439, 13.652], ["Ru", 2.956, 4.066, 13.735], ["Ru", 8.268, 6.871, 13.878], ["Ru", 3.282, 11.2, 13.938], ["Ru", 7.243, 2.308, 14.09], ["Ru", 2.26, 6.645, 14.16], ["Ru", 7.573, 9.446, 14.315], ["Ru", 1.237, 2.076, 14.381], ["Ru", 6.55, 4.892, 14.524], ["Ru", 1.566, 9.217, 14.593], ["Ru", 5.527, 0.324, 14.735], ["Ru", 0.549, 4.661, 14.823], ["Ru", 5.862, 7.463, 14.954], ["Ru", 10.154, 0.089, 15.015], ["Ru", 4.836, 2.903, 15.175], ["Ru", 10.496, 7.242, 15.239], ["Ru", 5.172, 10.044, 15.384], ["Ru", 9.47, 2.673, 15.46], ["Ru", 4.147, 5.48, 15.612], ["Ru", 9.81, 9.807, 15.684], ["Ru", 3.115, 0.914, 15.817]], "upper_crystal": {"fills_the_heights_above_A": 15.858, "vectors_A": [[-10.6408, 0.0, 0.0], [-1.3638, -11.6981, 0.0], [-1.0267, -4.5604, 0.2167]], "atoms_A": [["Ru", 3.119, 0.92, 15.822], ["Ru", 1.923, -0.5, 13.944]]}}, "run_times": ["relaxations of the guest in the boundary's holes, on the learned potential PET-MAD (288 atoms): 1,376 s on 32 vCPUs (AMD EPYC).", "r²SCAN relaxation of the boundary with its guest, in our DFT code (288 atoms): 25 s on one H200.", "r²SCAN single points of the grains' perfect crystals, in our DFT code, 2 runs (2 atoms): 10 to 17 s each on one H200.", "r²SCAN relaxation of the clean boundary, in our DFT code (286 atoms): 11 s on one H200.", "relaxations of the guest in the perfect crystal's holes, on the learned potential PET-MAD (145 atoms): 63 s on 16 vCPUs (Intel Xeon).", "r²SCAN relaxation of the guest in the perfect crystal, in our DFT code, 3 runs (144 to 145 atoms): 190 to 307 s each on 16 vCPUs (AMD EPYC).", "r²SCAN single point of the perfect supercell, in our DFT code (144 atoms): 56 s on 16 vCPUs (AMD EPYC).", "r²SCAN single point of the guest in the perfect crystal, in our DFT code (145 atoms): 96 s on one H200.", "r²SCAN single point of the perfect supercell, in our DFT code (144 atoms): 72 s on one H200.", "PBEsol relaxation of the bulk, in our DFT code (2 atoms): 8 s on 16 vCPUs (AMD EPYC).", "PBEsol single point of the guest in the perfect crystal, in our DFT code (145 atoms): 54 s on one H200.", "PBEsol single point of the perfect supercell, in our DFT code (144 atoms): 40 s on one H200.", "RPBE relaxation of the bulk, in our DFT code (2 atoms): 9 s on 16 vCPUs (AMD EPYC).", "RPBE single point of the guest in the perfect crystal, in our DFT code (145 atoms): 67 s on one H200.", "RPBE single point of the perfect supercell, in our DFT code (144 atoms): 44 s on one H200.", "r²SCAN single point of the bicrystal with its guests, in our DFT code (288 atoms): 137 s on one H200.", "PBEsol single point of the bicrystal with its guests, in our DFT code (288 atoms): 59 s on one H200.", "PBEsol single points of the grains' perfect crystals, in our DFT code (2 atoms): 16 s on one H200.", "RPBE single point of the bicrystal with its guests, in our DFT code (288 atoms): 62 s on one H200.", "RPBE single points of the grains' perfect crystals, in our DFT code (2 atoms): 11 s on one H200.", "r²SCAN single point of the bicrystal, in our DFT code (286 atoms): 116 s on one H200.", "PBEsol single point of the bicrystal, in our DFT code (286 atoms): 81 s on one H200.", "RPBE single point of the bicrystal, in our DFT code (286 atoms): 64 s on one H200.", "r²SCAN transmission in our DFT code, 2 runs (419 to 420 atoms): 437 to 438 s each on one H200.", "PBEsol transmission in our DFT code, 2 runs (419 to 420 atoms): 383 to 388 s each on one H200.", "LAK transmission in our DFT code, 2 runs (419 to 420 atoms): 487 to 490 s each on one H200.", "r²SCAN relaxation of the boundary with its guests taken out again, in our DFT code (286 atoms): 18 s on one H200."]}